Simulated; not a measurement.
{"formula": "ScRuAl3", "space_group": "Pm-3m", "property": "orbital make-up of the electronic states", "method": {"name": "r²SCAN, with Löwdin's projections of the states", "program": "our DFT code", "known_error": "In our tests on 61 crystals, our DFT code and VASP agreed within 0.05 eV on a centre and 1 point on a share nine times in ten, but another choice of orbitals often changes a share by 10 to 60% of itself, and typically moves a centre by 0.1 eV, or by 0.3 for an early metal's d and 0.7 for a metal's p."}, "notes": ["Our DFT code projects the states on free atoms' orbitals, made orthogonal by Löwdin's method, and our own script averages over energy, so counts and shares are approximate.", "A shell's centre is the mean energy of the middle 80% of its filled states, over all its element's atoms, and its marks are the means around their 10% and 90% points. Its count includes its share of the bonds, so a formally empty shell has one too.", "Energies are from the Fermi level, and states are counted down to −12 eV, or −17 for Sc 3d and Al 3p. A shell may have gaps between its marks, so its centre is a mean and needn't be a level. Weight in a distant band can pull a mark far out, and the centre too.", "Densities of states are of both spins, and are converged to about 5%, except beside narrow peaks and in dips. Those at the Fermi level are averaged over about 0.1 eV, so beside a steep edge they take in its tail.", "The rest of the states lies in shells that aren't named, such as most elements' outer s, or in no orbital, as between the atoms. Most metals' empty p shells aren't projected on, so their neighbours' counts and shares take in part of that weight.", "The d shell of Sc is wide enough to take in part of the neighbours' states, so its weight in the filled states and at the Fermi level can be too high."], "structure": {"cell": {"a": 6.231}, "sites": [["Sc", "3c", 0, 0.5, 0.5], ["Ru", "3d", 0.5, 0, 0], ["Al", "1b", 0.5, 0.5, 0.5], ["Al", "8g", 0.218, 0.218, 0.218]], "relaxed_in": "r²SCAN", "starting_structure": "a calculated one from the Alexandria database"}, "values": {"filled_shells": {"Sc 3d": {"electrons_per_atom": 2.0, "centre_eV": -2.27, "lower_mark_eV": -5.4, "upper_mark_eV": -0.6}, "Ru 4d": {"electrons_per_atom": 7.6, "centre_eV": -2.55, "lower_mark_eV": -4.7, "upper_mark_eV": -1.0}, "Al 3p": {"electrons_per_atom": 2.2, "centre_eV": -3.42, "lower_mark_eV": -7.0, "upper_mark_eV": -0.9}}, "states_at_the_fermi_level_per_eV_per_atom": 0.28, "mean_states_per_eV_per_atom_in_ranges_from_the_fermi_level": {"−1.5 to 0 eV": 0.49, "−0.3 to 0 eV": 0.29, "0 to 0.3 eV": 0.36, "0 to 1.5 eV": 0.45}, "shares_at_the_fermi_level_percent": {"Al 3p": 34, "Ru 4d": 33, "Sc 3d": 24, "the rest": 9}, "states_at_the_fermi_level_per_eV_per_atom_of_its_element": {"Sc 3d": 0.34, "Ru 4d": 0.47, "Al 3p": 0.16}}, "ground_state": {"method": "r²SCAN", "program": "our DFT code", "energy_above_hull_meV_per_atom": 6, "magnetic_order": "none"}, "notes_on_the_results": {"notes": ["Within 1.5 eV of the Fermi level the density of states, per eV and atom and averaged over about 0.1 eV, is highest (0.96) at the upper end of that range. Within 1.5 eV of the Fermi level it is lowest (0.22) at +0.70 eV."]}, "run_times": {"this_property": ["Our DFT code, r²SCAN single point with density of states (15 atoms, 6×6×6 k-mesh, 11×11×11 k-mesh for the density of states): 8 s on 16 vCPUs (AMD EPYC)."]}}